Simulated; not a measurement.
{"material": "amorphous SiO₂/largely crystalline HfO₂ with an oxide layer of 75% Li and 25% Pr", "family": "dipole layers between amorphous silica and largely crystalline hafnia", "design": {"dopant": "Pr", "codopant": "Li", "share": 75}, "added_cations_1e14_per_cm2": {"Li": 5.44, "Pr": 1.81}, "method": "Learned potentials made this structure. NEP89 quenched the two films, and PET-MAD relaxed them, and then, with every mass set to 25 u, melted the middle of the stack at 5000 K, held it at 3200 K for 4.5 ps, cooled it to 1400 K in 9 ps and then to 100 K, and relaxed it. r²SCAN in our DFT code at 500 eV (PAW, Γ point, dipole correction) then relaxed it for up to 12 steps, towards 0.12 eV/Å. Atoms tagged 0 stayed where the potentials put them, and those tagged 2 moved as one body. The undoped stacks' and crystalline oxides' values were calculated beforehand in our DFT code, with the same PAW files. A threshold shift is the vacuum step of a blank, which is the same stack with a layer of HfO₂, less this stack's. The learned potential is poor for open 4f shells, so it melted La in place of Pr, and only the DFT relaxation tells the two apart. There Pr is trivalent, with its 4f electrons held in the core, so their levels are left out of the gap.", "check_against_measurements": "This method missed its check: for six elements, differences between mean shifts were 0.32 V off, where 0.25 was allowed and predicting no change gives 0.44. That supports a large change's direction, and not its size. The other quantities are unchecked. No measured shift was compared for Li. No measured shift was compared for Pr.", "limits": "There is no silicon channel, gate metal or fixed charge, and the layer was put at the interface by hand. The potentials have no explicit long-range electrostatics. PET-MAD's energies favour large dipoles more than r²SCAN's do, so it probably exaggerates differences between layers. The slab's free faces can set its gap. The melt's height is fixed by an assumed volume for each oxide, which the added thickness mostly repeats.", "note": "This is one small glass. Its step scatters from glass to glass by 0.6 to 1.2 V, depending on the layer, so only the mean of many is a prediction. A state's shares are as our DFT code divides it among the atoms, and another division would give other shares.", "caution": "Some of these results are doubtful; see the notes after them.", "zero_of_the_shifts": "The blank only adds HfO₂ to HfO₂, which should shift nothing, yet its vacuum step lies 0.26 ± 0.05 V from that of the stack with no layer, for an unknown cause. So the zero of these shifts is unsure by about that much, and those from the blank were mostly more negative than the measured ones.", "threshold_shift_of_all_cells_V": {"mean": -0.906, "standard_error": 0.068, "cells": 128, "mean_from_the_stack_with_no_layer": -0.641}, "r2SCAN": {"vacuum_step_hafnia_less_silica_eV": 0.031, "slab_gap_eV": 4.034, "highest_filled_state_shares": {"O": 0.92, "Si": 0.0, "Hf": 0.04, "Li": 0.02, "Pr": 0.02}, "lowest_empty_state_shares": {"O": 0.69, "Si": 0.22, "Hf": 0.03, "Li": 0.03, "Pr": 0.03}, "threshold_shift_V": -1.047, "largest_force_left_eV_per_angstrom": 1.028, "dopants": {"Li": {"effective_coordination_number": 3.48, "oxygen_bond_angstrom": 1.986, "share_of_its_oxygens_on_Si": 0.6, "share_of_its_oxygens_on_Hf": 0.6}, "Pr": {"effective_coordination_number": 5.91, "oxygen_bond_angstrom": 2.444, "share_of_its_oxygens_on_Si": 0.45, "share_of_its_oxygens_on_Hf": 0.73}}, "Si_O_Si_bridges": 42, "oxygens_on_one_Si": 12, "O_O_bonds": 0}, "structure_from_the_learned_potentials": {"cell_angstrom": [10.5, 10.5, 28.0], "elements": "O Si O O O Si Si Si Si O O Si O O O O Si O O O O O O Si O Si O O O O O Si O O O O Si O O Si O O Si O Si Si O O O Si Si Si Si O Si Si O Si O O O Si Si O O O O O O O O O O Hf O O O Hf Hf Hf O O O Hf O O O O Hf Hf Hf Hf O Hf Hf O O O O O Hf Hf O O O Hf Hf Hf O O O O O O O Hf O O O O O O O Hf O O Hf Hf Hf O O Hf O O O O Hf O O O O O O Hf O O O Li Li Pr Li Li Li Pr Li O O O", "tags": "10011101111111000001100011010111011110101011100001010001110100000111000122221112212121111111212211222121222122221112111221121212211122112211221211111111111111", "positions_angstrom": [[5.075, 9.501, 12.336], [4.524, 10.298, 5.881], [1.972, 4.996, 6.427], [3.323, 0.209, 9.839], [10.343, 1.328, 11.003], [1.868, 8.215, 11.713], [3.104, 3.962, 6.997], [2.509, 2.369, 13.351], [4.922, 8.365, 11.259], [1.053, 8.554, 10.273], [3.504, 1.806, 12.102], [9.992, 6.536, 12.406], [1.946, 2.425, 10.112], [8.032, 2.566, 10.491], [4.598, 0.019, 7.519], [3.506, 0.895, 5.217], [0.924, 6.164, 6.892], [7.426, 4.479, 6.274], [9.435, 8.549, 8.591], [1.176, 2.875, 12.566], [4.542, 2.585, 9.749], [1.912, 10.171, 6.822], [0.801, 6.593, 8.461], [9.848, 1.529, 6.225], [9.014, 7.182, 13.526], [8.411, 0.696, 14.16], [3.828, 8.836, 5.656], [8.249, 0.947, 12.52], [4.62, 3.964, 6.33], [10.219, 3.9, 10.47], [4.908, 5.051, 10.637], [10.454, 7.581, 9.491], [3.237, 8.404, 8.175], [6.684, 9.573, 16.957], [6.115, 5.03, 13.073], [3.378, 7.763, 11.328], [3.384, 1.739, 10.453], [7.57, 10.186, 7.474], [6.956, 0.047, 14.532], [2.565, 8.672, 6.701], [1.061, 7.072, 12.503], [9.697, 3.078, 6.632], [5.828, 10.225, 15.691], [6.021, 7.189, 11.527], [6.15, 5.565, 11.586], [2.15, 1.126, 6.1], [9.974, 0.565, 7.538], [9.91, 5.659, 6.508], [6.497, 2.114, 6.861], [4.684, 4.162, 9.334], [7.138, 0.727, 6.29], [8.705, 1.185, 10.998], [8.919, 4.444, 6.98], [8.658, 4.427, 8.598], [4.135, 9.626, 8.804], [8.61, 4.059, 10.141], [5.222, 8.916, 9.732], [0.663, 2.752, 11.05], [6.092, 4.233, 8.476], [2.799, 3.383, 14.539], [2.488, 2.455, 6.996], [8.942, 10.105, 8.356], [6.124, 3.7, 6.933], [1.508, 7.546, 6.218], [8.492, 1.073, 5.446], [7.614, 5.044, 10.963], [8.513, 0.055, 9.87], [9.706, 6.843, 10.739], [3.309, 4.565, 8.462], [6.03, 0.002, 5.345], [0.724, 1.404, 5.368], [1.797, 9.621, 12.52], [3.64, 2.709, 20.965], [5.39, 3.826, 21.246], [0.144, 5.236, 20.764], [5.384, 5.197, 22.715], [6.915, 6.795, 16.886], [7.08, 0.071, 18.694], [7.185, 5.498, 18.521], [7.143, 1.243, 22.355], [7.141, 10.486, 20.774], [0.058, 8.782, 17.1], [1.889, 10.446, 22.727], [5.541, 2.694, 17.509], [7.138, 7.96, 20.956], [5.469, 9.198, 19.136], [2.413, 1.486, 18.25], [5.342, 6.46, 18.872], [1.94, 7.872, 17.299], [3.638, 0.054, 18.723], [0.218, 5.475, 18.626], [2.251, 2.264, 16.309], [3.629, 5.237, 20.764], [8.953, 2.974, 17.035], [8.894, 3.824, 21.249], [8.887, 5.199, 22.716], [9.865, 1.563, 18.213], [5.374, 3.987, 19.12], [8.896, 10.447, 22.726], [5.391, 10.447, 22.729], [5.388, 9.077, 21.256], [3.59, 5.216, 18.563], [3.637, 10.485, 20.772], [3.617, 9.162, 17.307], [0.143, 2.71, 20.966], [3.634, 6.488, 22.35], [1.891, 3.827, 21.252], [0.112, 10.296, 18.42], [0.142, 10.487, 20.768], [0.137, 7.961, 20.959], [5.394, 2.39, 22.775], [1.883, 7.64, 22.779], [9.039, 4.02, 18.895], [0.638, 3.279, 16.709], [5.308, 1.248, 18.898], [3.642, 1.24, 22.355], [7.002, 4.04, 17.079], [7.404, 1.626, 17.481], [1.122, 0.485, 16.37], [1.893, 2.389, 22.783], [5.388, 7.637, 22.777], [1.971, 6.605, 18.918], [8.648, 2.098, 14.946], [7.136, 6.49, 22.345], [9.958, 4.971, 12.761], [7.133, 5.236, 20.76], [1.071, 9.941, 14.69], [8.889, 9.078, 21.252], [0.143, 1.238, 22.356], [3.727, 3.605, 17.138], [8.969, 6.521, 18.516], [5.291, 7.879, 17.436], [7.145, 2.711, 20.962], [8.884, 7.64, 22.776], [4.962, 1.042, 16.126], [1.819, 4.104, 19.15], [1.886, 9.078, 21.253], [3.636, 7.96, 20.965], [9.588, 10.111, 14.388], [5.146, 8.831, 15.19], [1.887, 5.198, 22.726], [8.892, 2.39, 22.782], [1.848, 9.355, 19.094], [0.136, 6.492, 22.349], [2.355, 1.0, 14.242], [9.136, 4.764, 15.833], [1.945, 8.292, 15.215], [1.16, 10.42, 10.696], [3.678, 7.642, 14.977], [9.056, 7.276, 16.081], [0.866, 2.546, 18.805], [6.283, 8.872, 13.542], [0.589, 4.795, 15.556], [8.149, 4.306, 13.866], [3.619, 10.415, 12.925], [0.667, 6.238, 16.78], [8.819, 9.56, 19.086], [3.681, 6.623, 16.907]]}, "structure_after_r2SCAN": {"cell_angstrom": [10.5, 10.5, 28.0], "elements": "O Si O O O Si Si Si Si O O Si O O O O Si O O O O O O Si O Si O O O O O Si O O O O Si O O Si O O Si O Si Si O O O Si Si Si Si O Si Si O Si O O O Si Si O O O O O O O O O O Hf O O O Hf Hf Hf O O O Hf O O O O Hf Hf Hf Hf O Hf Hf O O O O O Hf Hf O O O Hf Hf Hf O O O O O O O Hf O O O O O O O Hf O O Hf Hf Hf O O Hf O O O O Hf O O O O O O Hf O O O Li Li Pr Li Li Li Pr Li O O O", "tags": "10011101111111000001100011010111011110101011100001010001110100000111000122221112212121111111212211222121222122221112111221121212211122112211221211111111111111", "positions_angstrom": [[5.333, 9.363, 12.336], [4.524, 10.298, 5.881], [1.972, 4.996, 6.427], [3.286, 0.213, 9.776], [10.477, 1.329, 10.438], [1.913, 8.267, 11.702], [3.104, 3.962, 6.997], [2.654, 2.316, 13.146], [4.991, 8.302, 11.235], [1.089, 8.541, 10.248], [3.692, 1.884, 11.907], [9.956, 6.553, 12.366], [2.093, 2.596, 9.98], [8.08, 2.526, 10.332], [4.598, 0.019, 7.519], [3.506, 0.895, 5.217], [0.924, 6.164, 6.892], [7.426, 4.479, 6.274], [9.435, 8.549, 8.591], [1.211, 2.513, 12.4], [4.619, 2.497, 9.501], [1.912, 10.171, 6.822], [0.801, 6.593, 8.461], [9.848, 1.529, 6.225], [8.806, 7.204, 13.363], [8.955, 0.705, 13.911], [3.828, 8.836, 5.656], [8.772, 0.937, 12.311], [4.62, 3.964, 6.33], [10.254, 3.931, 10.509], [4.92, 4.868, 10.702], [10.469, 7.591, 9.479], [3.237, 8.404, 8.175], [7.593, 9.165, 16.425], [6.126, 5.044, 13.121], [3.417, 7.741, 11.348], [3.45, 1.765, 10.295], [7.57, 10.186, 7.474], [7.486, 0.058, 14.18], [2.565, 8.672, 6.701], [0.975, 7.265, 12.578], [9.697, 3.078, 6.632], [6.558, 9.865, 15.295], [6.055, 7.07, 11.398], [6.178, 5.452, 11.606], [2.15, 1.126, 6.1], [9.974, 0.565, 7.538], [9.91, 5.659, 6.508], [6.497, 2.114, 6.861], [4.694, 4.122, 9.312], [7.138, 0.727, 6.29], [8.872, 1.196, 10.771], [8.919, 4.444, 6.98], [8.658, 4.427, 8.598], [4.135, 9.626, 8.804], [8.648, 4.044, 10.137], [5.218, 8.915, 9.721], [0.746, 2.716, 10.869], [6.092, 4.233, 8.476], [2.797, 3.468, 14.226], [2.488, 2.455, 6.996], [8.942, 10.105, 8.356], [6.124, 3.7, 6.933], [1.508, 7.546, 6.218], [8.492, 1.073, 5.446], [7.654, 4.984, 10.993], [8.44, -0.014, 9.838], [9.729, 6.81, 10.7], [3.309, 4.565, 8.462], [6.03, 0.002, 5.345], [0.724, 1.404, 5.368], [1.953, 9.748, 12.36], [4.455, 2.437, 20.397], [6.205, 3.554, 20.678], [0.958, 4.964, 20.196], [6.198, 4.925, 22.147], [7.599, 6.311, 16.198], [7.904, -0.229, 18.157], [7.991, 5.176, 17.98], [7.958, 0.971, 21.788], [7.955, 10.214, 20.206], [0.952, 8.79, 16.396], [2.704, 10.175, 22.16], [6.243, 2.328, 17.058], [7.952, 7.688, 20.388], [6.288, 8.93, 18.556], [3.152, 1.182, 17.796], [6.171, 6.178, 18.348], [2.744, 7.623, 16.767], [4.491, -0.227, 18.141], [0.939, 5.135, 17.914], [2.786, 2.256, 16.055], [4.443, 4.965, 20.196], [9.627, 2.687, 16.645], [9.708, 3.553, 20.681], [9.701, 4.927, 22.148], [10.391, 1.351, 18.042], [6.146, 3.706, 18.568], [9.71, 10.175, 22.158], [6.205, 10.176, 22.161], [6.202, 8.806, 20.688], [4.364, 4.948, 18.044], [4.452, 10.213, 20.204], [4.44, 8.803, 16.818], [0.957, 2.438, 20.399], [4.448, 6.216, 21.782], [2.705, 3.555, 20.684], [0.89, 10.157, 17.946], [0.956, 10.215, 20.2], [0.951, 7.689, 20.392], [6.209, 2.118, 22.207], [2.697, 7.368, 22.211], [9.64, 3.816, 18.459], [1.226, 3.308, 16.618], [6.142, 0.974, 18.512], [4.456, 0.968, 21.788], [7.661, 3.675, 16.508], [8.092, 1.283, 16.882], [1.41, 0.692, 16.081], [2.708, 2.117, 22.215], [6.203, 7.365, 22.21], [2.677, 6.271, 18.308], [9.236, 2.154, 14.589], [7.95, 6.218, 21.777], [10.06, 5.012, 12.858], [7.948, 4.964, 20.192], [1.566, 9.857, 14.557], [9.703, 8.806, 20.684], [0.957, 0.966, 21.788], [4.503, 3.314, 16.56], [9.717, 6.328, 18.027], [6.071, 7.516, 16.873], [7.959, 2.439, 20.394], [9.698, 7.368, 22.208], [5.582, 0.519, 15.952], [2.668, 3.798, 18.594], [2.701, 8.806, 20.685], [4.45, 7.688, 20.397], [10.083, 10.063, 14.179], [5.985, 8.438, 14.764], [2.702, 4.926, 22.158], [9.706, 2.118, 22.214], [2.628, 9.08, 18.502], [0.951, 6.22, 21.781], [2.897, 1.005, 14.116], [9.823, 4.706, 15.83], [2.806, 8.336, 14.719], [1.287, 10.416, 10.6], [4.421, 7.551, 14.296], [9.731, 7.27, 15.837], [1.482, 2.311, 18.512], [7.048, 8.318, 13.069], [1.184, 4.67, 14.933], [8.192, 4.636, 14.217], [4.041, 10.487, 12.877], [1.371, 6.163, 16.16], [9.65, 9.216, 18.471], [4.438, 6.304, 16.404]]}, "notes_on_the_results": {"known_limit": "Where our DFT code holds a lanthanide's 4f shell in the core, it uses pslibrary's PAW files with an added f projector. That projector was set by agreement with VASP, so a repeat in VASP isn't wholly independent. "}, "run_times": ["melt and quench of 2 cells with the learned potential PET-MAD, 64 runs (158 atoms): 2,025 to 6,160 s each on 4 vCPUs (AMD EPYC, Intel Xeon).", "r²SCAN relaxation in our DFT code, 128 runs (158 atoms): 114 to 981 s each on 16 vCPUs (AMD EPYC, Intel Xeon).", "HSE06 single point in our DFT code, 4 runs (158 atoms): 711 to 928 s each on 16 vCPUs (Intel Xeon)."]}